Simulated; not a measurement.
{"series": "Capture at the levels of Nb_Hf–H_i in monoclinic HfO₂", "what_changes": "the charge", "about": "These values are gathered from the members' own records, and the series may have further members that aren't given here. A pair of members is compared in the methods that have both. The methods disagree on it if two put it in opposite orders, each by more than any stated margin, and it's otherwise too close to tell if one is within that margin. Signs are counted likewise. A percentage is null where the mean size is within the margin. Agreement between methods doesn't show that they're right.", "quantities": [{"quantity": "the level above the valence band, in eV", "methods_and_checks": ["DFT, in supercells of 120 to 224 sites, with the screened hybrid HSE06, r²SCAN with 1/ε∞ of exact exchange (DD-r²SCAN), the middle-range hybrid HISS and plain r²SCAN. Each has its own band edges and its own curves, along the line between the two charges' minima. A small v is a vacancy. HSE06's levels passed their lab check, missing 55 measured ones, mostly in Si, Ge and GaN, by 0.13 eV on average (10% of the gap), while HISS's and r²SCAN's failed it. HSE06's differences within a host missed by 0.14 eV, nearly their own mean size, its only three in oxides were about 0.4 eV too shallow, and no gate oxide or silicon nitride was checked."], "members": [{"member": "(+2/+1)", "note": "Its own record has further notes.", "HSE06": 3.58, "DD-r²SCAN": 3.93, "HISS": 3.94, "r²SCAN": 2.96}, {"member": "(+1/0)", "note": "Its own record has further notes.", "HSE06": 3.53, "DD-r²SCAN": 4.02, "HISS": 4.35, "r²SCAN": 2.54}, {"member": "(0/-1)", "HSE06": 4.27, "DD-r²SCAN": 4.64, "HISS": 4.73, "r²SCAN": 3.59}], "agreement": {"margin": 0.03, "all methods": {"on_each_member's_sign": {"agree": 3, "disagree": 0}}, "DD-r²SCAN against HSE06": {"on_each_member's_sign": {"agree": 3, "disagree": 0}, "mean_difference": 0.403, "mean_absolute_difference_as_percent_of_the_mean_size": 10.6, "mean_absolute_difference_in_changes_between_members_as_percent_of_their_mean_size": 18.9}, "HISS against HSE06": {"on_each_member's_sign": {"agree": 3, "disagree": 0}, "mean_difference": 0.547, "mean_absolute_difference_as_percent_of_the_mean_size": 14.4, "mean_absolute_difference_in_changes_between_members_as_percent_of_their_mean_size": 62.2}, "r²SCAN against HSE06": {"on_each_member's_sign": {"agree": 3, "disagree": 0}, "on_each_pair's_order": {"agree": 3, "disagree": 0}, "mean_difference": -0.763, "mean_absolute_difference_as_percent_of_the_mean_size": 20.1, "mean_absolute_difference_in_changes_between_members_as_percent_of_their_mean_size": 50.0}}}, {"quantity": "the mean of the two charges' relaxation energies, in eV", "methods_and_checks": ["DFT, in supercells of 120 to 224 sites, with the screened hybrid HSE06, r²SCAN with 1/ε∞ of exact exchange (DD-r²SCAN), the middle-range hybrid HISS and plain r²SCAN. Each has its own band edges and its own curves, along the line between the two charges' minima. A small v is a vacancy. These missed their lab check: 20 in HSE06, mostly in GaN, were too large by 0.17 eV on average (53% of their mean), as an offset and not a factor, though changes within a host were good to 28%."], "members": [{"member": "(+2/+1)", "note": "Its own record has further notes.", "HSE06": 0.92, "DD-r²SCAN": 0.96, "r²SCAN": 0.84}, {"member": "(+1/0)", "note": "Its own record has further notes.", "HSE06": 2.6, "DD-r²SCAN": 2.76, "HISS": 2.81, "r²SCAN": 2.41}, {"member": "(0/-1)", "HSE06": 0.92, "DD-r²SCAN": 0.95, "HISS": 0.99, "r²SCAN": 0.84}]}, {"quantity": "the classical barrier to capturing an electron, in eV, where the level is in the gap and the curves give one under 2.5", "methods_and_checks": ["DFT, in supercells of 120 to 224 sites, with the screened hybrid HSE06, r²SCAN with 1/ε∞ of exact exchange (DD-r²SCAN), the middle-range hybrid HISS and plain r²SCAN. Each has its own band edges and its own curves, along the line between the two charges' minima. A small v is a vacancy. These missed their lab check: half of 16 in HSE06 were 0.12 to 2.3 eV where the measured activation energy is under 0.09, so a high one doesn't show that the real capture is slow."], "members": [{"member": "(+2/+1)", "note": "Its own record has further notes. HSE06's and DD-r²SCAN's rest on an extended curve."}, {"member": "(+1/0)", "note": "Its own record has further notes.", "HSE06": 0.03, "DD-r²SCAN": 0.0, "HISS": 0.0}, {"member": "(0/-1)", "note": "DD-r²SCAN's and r²SCAN's rest on an extended curve.", "HSE06": 0.08, "r²SCAN": 0.01}]}, {"quantity": "the classical barrier to capturing a hole, in eV, where the level is in the gap and the curves give one under 2.5", "methods_and_checks": ["DFT, in supercells of 120 to 224 sites, with the screened hybrid HSE06, r²SCAN with 1/ε∞ of exact exchange (DD-r²SCAN), the middle-range hybrid HISS and plain r²SCAN. Each has its own band edges and its own curves, along the line between the two charges' minima. A small v is a vacancy. These missed their lab check: half of 16 in HSE06 were 0.12 to 2.3 eV where the measured activation energy is under 0.09, so a high one doesn't show that the real capture is slow."], "members": [{"member": "(+2/+1)", "note": "Its own record has further notes."}, {"member": "(+1/0)", "note": "Its own record has further notes. r²SCAN's rests on an extended curve.", "r²SCAN": 0.01}, {"member": "(0/-1)", "note": "HSE06's is over 2.5."}]}]}